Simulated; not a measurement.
{"formula": "Eu3In2P4", "space_group": "Pnnm", "property": "relaxed structure and ground state", "method": {"name": "r²SCAN0", "program": "our DFT code", "in_general": "The crystal is relaxed with density functional theory in our DFT code, a plane-wave PAW code, using r²SCAN0, a hybrid of r²SCAN with a quarter of exact exchange, with spin. DFT starts from a learned potential's guess (PET-MAD or PET-OMat) where that lies near the starting structure, and from the starting structure too where the guess goes far. A few collinear magnetic orders are tried wherever a moment survives, and the relaxation keeps the starting symmetry unless such an order lowers it. All this is at 0 K, for perfectly ordered crystals, without zero-point energy, spin–orbit coupling, a Hubbard U or long-range dispersion forces. Here r²SCAN relaxes each crystal first and searches its magnetic orders. r²SCAN0 then relaxes it again on a coarser k-mesh, and its energy is corrected to the usual mesh by the change that r²SCAN shows between the two. In HSE06, where we tested it, that leaves an error of about 2 meV per atom in an insulator, and up to 20 in a metal. Where both functionals give a crystal no moments and a gap of over 0.15 eV, and r²SCAN shows that the coarser mesh displaces its structure, that is corrected in the same way.", "caveats": ["With divalent europium a hybrid's gap can depend on the code. In HSE06, on the same structures of 18 such crystals, VASP's gap was 6 to about 75% narrower than that of our DFT code, with a median of 13%. The difference was mostly about 0.2 eV, so it matters most in narrow gaps. Our DFT code is probably nearer to HSE06's own result, since its all-electron and PAW gaps agreed within 3% in three such crystals, though no independent code has confirmed that."]}, "notes": ["Eu's 4f electrons are in the valence. Functionals often place such levels poorly, and we haven't tested r²SCAN0 on them."], "caution": "Some of these results are doubtful; see the notes after them.", "structure": {"cell": {"a": 6.845, "b": 16.107, "c": 4.266}, "sites": [["Eu", "2a", 0, 0, 0], ["Eu", "4g", 0.2974, 0.1993, 0], ["In", "4g", 0.1337, 0.4147, 0], ["P", "4g", 0.247, 0.8339, 0], ["P", "4g", 0.2394, 0.5684, 0]], "relaxed_in": "r²SCAN0", "starting_structure": "a measured one from the Crystallography Open Database", "before_relaxation": {"space_group": "Pnnm", "cell": {"a": 6.699, "b": 16.097, "c": 4.271}, "sites": [["Eu", "2a", 0, 0, 0], ["Eu", "4g", 0.2901, 0.1985, 0], ["In", "4g", 0.1376, 0.4138, 0], ["P", "4g", 0.2395, 0.8324, 0], ["P", "4g", 0.2425, 0.5687, 0]]}}, "values": {"volume_Å3_per_atom": 26.13, "density_g_per_cm3": 5.72, "formation_energy_eV_per_atom": -1.071, "band_gap_eV": 1.33, "least_direct_gap_eV": 1.33, "magnetic_order": "ferromagnetic", "net_spin_moment_μB_per_formula_unit": 21.0, "largest_atomic_spin_moment_μB": 6.92}, "measured": ["Measured at 90 K: a = 6.699 Å, b = 16.097 Å and c = 4.271 Å (Jiang et al., Inorganic Chemistry, 2005; COD 4309280). The relaxed volume is 2.1% larger. In the measured cell, the relaxed fractional coordinates put every atom within 0.06 Å of its measured place."], "notes_on_the_results": {"notes": ["Relaxed Eu₃In₂P₄: space group Pnnm, 18 atoms in the primitive cell, 26.13 Å³ per atom, 5.72 g/cm³", "Neighbours: Eu1 has 6 P (4 at 2.99 and 2 at 3.16 Å), 4 In at 3.57 Å and 2 Eu at 3.80 Å [EuP₆ octahedron]. Eu2 has 6 P (5 at 3.01 to 3.16 and 1 at 3.76 Å), 3 In (2 at 3.64 and 1 at 3.65 Å) and 1 Eu at 3.80 Å [EuP₆ octahedron, uneven bonds, angles 80 to 103°]. In has 4 P (1 at 2.57, 1 at 2.58 and 2 at 2.63 Å), 1 In at 3.30 Å and 5 Eu (2 at 3.57, 2 at 3.64 and 1 at 3.65 Å) [InP₄ tetrahedron, angles 100 to 113°]. P1 has 2 In at 2.63 Å (108° apart) and 5 Eu (2 at 3.06, 2 at 3.16 and 1 at 3.76 Å). P2 has 2 In at 2.57 and 2.58 Å (80° apart) and 4 Eu (2 at 2.99 and 2 at 3.01 Å).", "Formation energy: −1.071 eV per atom, from distorted bcc Eu (space group Cmme, antiferromagnetic in the lowest state that our search found in r²SCAN0), tetragonal In (space group I4/mmm) and black P (space group Cmce; measured enthalpies usually start from red P or else from white P, which lies higher).", "Magnetism: undecided, since r²SCAN0 can't rank its best parallel and opposed orders. The results here are for the one that is ferromagnetic, with a net moment of 21.00 μB per formula unit (μ₀M = 1.041 T). The moments within atomic spheres, whose radii are about 0.4 of each atom's shortest bond and so grow with it, are Eu1 6.90, Eu2 6.92, P1 −0.04, P2 −0.05 μB. r²SCAN searched the magnetic orders from nine collinear starts, and its best with opposed spins was then relaxed in r²SCAN0 too. In r²SCAN0 that lies 1.0 meV per Eu above parallel spins, which is too little to rank them. The order that can't be ranked against this one has a net moment. In r²SCAN itself, the best order with opposed spins lies 8.9 meV per Eu above parallel spins.", "r²SCAN0 began from r²SCAN's result, and ran on a coarser k-mesh. r²SCAN makes this crystal a metal, unlike r²SCAN0, so it can't correct the energy for that mesh, which may leave it off by a few meV per atom.", "r²SCAN had relaxed the crystal to 25.28 Å³ per atom.", "The first relaxation, in r²SCAN, ended with no gap, so r²SCAN0 was also started from the starting structure. That start ended within 4 meV per atom of the first, which is too near to rank them on these k-meshes. The first one's result is given.", "Band gap (r²SCAN0): 1.33 eV, direct, at Γ. Both edges belong to the majority spin. On this structure r²SCAN has no gap."]}, "run_times": {"this_calculation": ["Our DFT code, r²SCAN single point, 6 runs (18 atoms, 24 k-points, spin-polarised): 20 to 40 s each on 4 vCPUs, summing to 3.1 min.", "Our DFT code, r²SCAN single point, 30 runs (spin-polarised): from 10 s (18 atoms, 80 k-points, light settings) to 4.7 min (18 atoms, 216 k-points) on 16 vCPUs, summing to 22 min.", "Our DFT code, r²SCAN relaxation (18 atoms, 84 k-points, spin-polarised, 5 steps): 49 s on 16 vCPUs (AMD EPYC).", "Our DFT code, r²SCAN0 single point, 2 runs (18 atoms, 24 k-points, spin-polarised): 98 s to 2.4 min each on 16 vCPUs.", "Our DFT code, r²SCAN0 single point, 3 runs (18 atoms, spin-polarised): from 72 s to 1.9 min (both of those: 24 k-points) on 32 vCPUs, summing to 4.3 min.", "Our DFT code, PBEsol+U single point, 8 runs (18 atoms, 8 k-points, spin-polarised): 9 to 11 s each on 4 vCPUs (AMD EPYC), summing to 78 s.", "Our DFT code, PBEsol+U search for the lowest filling of the orbitals, 4 runs (18 atoms, 8 k-points, spin-polarised, light settings): 37 to 44 s each on 4 vCPUs (AMD EPYC), summing to 2.8 min.", "Our DFT code, r²SCAN0 single point, 2 runs (18 atoms, 24 k-points, spin-polarised): 14 to 16 min each on 16 vCPUs (AMD EPYC).", "Our DFT code, r²SCAN0 single point, 2 runs (18 atoms, 24 k-points, spin-polarised): 7.3 to 8.1 min each on 32 vCPUs.", "Our DFT code, r²SCAN0 relaxation, 2 runs (18 atoms, 24 k-points, spin-polarised, 6 steps): 9.5 to 12 min each on 16 vCPUs (Intel Xeon).", "Our DFT code, r²SCAN0 relaxation, 2 runs (18 atoms, 24 k-points, spin-polarised, 6 steps): 4.4 to 7.5 min each on 32 vCPUs.", "Our DFT code, r²SCAN single point with band energies, 3 runs (18 atoms, 216 k-points, spin-polarised): from 94 s (bands at 118 k-points) to 3.8 min (bands at 32 k-points) on 16 vCPUs (Intel Xeon), summing to 9.2 min.", "Our DFT code, r²SCAN0 single point with band energies (18 atoms, 30 k-points, bands at 9 k-points, spin-polarised): 70 s on 32 vCPUs (AMD EPYC).", "Together these used 41 vCPU-hours."]}}